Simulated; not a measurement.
{"material": "amorphous Hf₀.₇Ge₀.₃O₂ on GaN", "family": "amorphous insulators on GaN and silicon carbide", "design": {"channel": "GaN", "host": "Hf", "guest": "Ge", "share": 0.3, "nitrogen": 0}, "what": "one periodic stack of amorphous Hf₀.₇Ge₀.₃O₂ and GaN(0001), with two interfaces", "formula": "Ga120Hf26Ge11H18N120O83", "method": "Quenched from the melt with the learned potential PET-MAD, and partly relaxed in r²SCAN with the channel's inner planes held. The barriers use this stack's line-up, HSE06 edges for the channel, and dielectric-dependent PBE0 edges for the vibrating glass. The channel is two mirrored halves, whose backs are capped with hydrogen and face each other across a gap.", "check_against_measurements": {"summary": "Barriers for holes were compared with 18 photoemission values from three groups, mostly of simple oxides on GaN. A change of insulator within one group's values was 0.63 eV off, against 1.03 eV for predicting no change, but among the metal oxides alone it was hardly better than predicting no change. Barriers for electrons failed the same check (1.6 eV off, no better than no change), and oxynitrides, the interface's own dipole and the other properties are unchecked.", "properties": {"barrier for holes": {"bar": "missed, with an error in a change of 0.63 eV, where 0.5 was allowed and predicting no change gives 1.03", "least_change_taken_as_resolved": "0.65 eV"}}, "failed": {"barrier for electrons": "an error in a change of 1.63 eV, against a bar of 0.50 and 1.60 for predicting no change"}}, "known_limit": "Against 12 measured cases on GaN and SiC, ten of this method's conduction edges were within about 0.8 eV, as often high as low. MgO's was about 3 eV too low, and that of an oxide of Al and Ti 1.5 eV too high. So a change in the barrier for electrons between insulators was no better than predicting none.", "caveats": ["By our own rule, a cell is partly crystallised if its cations' strongest Bragg peak is over half a perfect crystal's. Glassy ones have 0.15 to 0.4 of it, and some lie between.", "The hybrid's gaps of these glasses can miss those of real films by about 2 eV either way. Silica's is 9.9 eV against a measured 8.9 (Afanas'ev and Stesmans, 2000), and MgO's barriers on GaN are 2.3 eV for holes and 0.1 for electrons, against a measured 1.2 and 2.8 (Supardan and colleagues, 2019)."], "against_photoemission": "This very pair wasn't compared. In the check's HfO₂ on GaN, the barrier for holes is 0.31 eV above the median of 2 series of measurements (whose values span 1.3 eV). This design may miss by another amount.", "quench_ps": 13.8, "partly_crystallised": false, "strongest_bragg_peak_of_the_cations": 0.266, "barriers_ev": {"electrons": 1.735, "holes": 1.164}, "r2scan_gap_at_one_k_point_ev": 2.296, "largest_force_left_ev_angstrom": 0.05, "structure_from_learned_potential": {"lattice_angstrom": [[9.567, 5.524, 0.0], [-9.567, 5.524, 0.0], [0.0, 0.0, 47.082]], "sites_fractional": [["Ga", 0.0001, 0.4991, 0.5963], ["Ga", 0.1646, 0.8333, 0.5943], ["Ga", 0.9983, 0.0043, 0.5961], ["Ga", 0.1634, 0.3313, 0.5968], ["Ga", 0.3328, 0.6642, 0.5955], ["Ga", 0.3327, 0.166, 0.5959], ["Ga", 0.4976, 0.4956, 0.5967], ["Ga", 0.6744, 0.8318, 0.596], ["Ga", 0.4973, 0.995, 0.5929], ["Ga", 0.6648, 0.3336, 0.5958], ["Ga", 0.8262, 0.662, 0.5953], ["Ga", 0.8337, 0.1638, 0.592], ["N", 0.1669, 0.6669, 0.582], ["N", 0.3318, 0.9975, 0.5814], ["N", 0.1672, 0.1687, 0.582], ["N", 0.3313, 0.4973, 0.5831], ["N", 0.5034, 0.8292, 0.5828], ["N", 0.4988, 0.3304, 0.582], ["N", 0.6619, 0.6609, 0.5814], ["N", 0.8338, 0.9981, 0.5803], ["N", 0.6638, 0.1652, 0.5821], ["N", 0.8332, 0.497, 0.5821], ["N", 0.9958, 0.833, 0.5834], ["N", 0.9996, 0.3345, 0.5817], ["Ga", 0.1666, 0.6664, 0.5407], ["Ga", 0.3329, 0.0001, 0.5402], ["Ga", 0.1667, 0.1673, 0.5409], ["Ga", 0.3332, 0.4991, 0.5413], ["Ga", 0.5009, 0.8321, 0.5408], ["Ga", 0.4998, 0.3331, 0.5409], ["Ga", 0.6657, 0.6656, 0.5406], ["Ga", 0.8336, 0.999, 0.5398], ["Ga", 0.6663, 0.1673, 0.5404], ["Ga", 0.8335, 0.4994, 0.5408], ["Ga", 0.999, 0.8336, 0.5412], ["Ga", 0.0011, 0.3344, 0.5405], ["N", 0.0, 0.5, 0.5272], ["N", 0.1667, 0.8333, 0.5272], ["N", 0.0, 0.0, 0.5272], ["N", 0.1667, 0.3333, 0.5272], ["N", 0.3333, 0.6667, 0.5272], ["N", 0.3333, 0.1667, 0.5272], ["N", 0.5, 0.5, 0.5272], ["N", 0.6667, 0.8333, 0.5272], ["N", 0.5, 0.0, 0.5272], ["N", 0.6667, 0.3333, 0.5272], ["N", 0.8333, 0.6667, 0.5272], ["N", 0.8333, 0.1667, 0.5272], ["Ga", 0.0, 0.5, 0.4856], ["Ga", 0.1667, 0.8333, 0.4856], ["Ga", 0.0, 0.0, 0.4856], ["Ga", 0.1667, 0.3333, 0.4856], ["Ga", 0.3333, 0.6667, 0.4856], ["Ga", 0.3333, 0.1667, 0.4856], ["Ga", 0.5, 0.5, 0.4856], ["Ga", 0.6667, 0.8333, 0.4856], ["Ga", 0.5, 0.0, 0.4856], ["Ga", 0.6667, 0.3333, 0.4856], ["Ga", 0.8333, 0.6667, 0.4856], ["Ga", 0.8333, 0.1667, 0.4856], ["N", 0.1667, 0.6667, 0.472], ["N", 0.3333, 1.0, 0.472], ["N", 0.1667, 0.1667, 0.472], ["N", 0.3333, 0.5, 0.472], ["N", 0.5, 0.8333, 0.472], ["N", 0.5, 0.3333, 0.472], ["N", 0.6667, 0.6667, 0.472], ["N", 0.8333, 1.0, 0.472], ["N", 0.6667, 0.1667, 0.472], ["N", 0.8333, 0.5, 0.472], ["N", 0.0, 0.8333, 0.472], ["N", 1.0, 0.3333, 0.472], ["Ga", 0.1667, 0.6667, 0.4304], ["Ga", 0.3333, 1.0, 0.4304], ["Ga", 0.1667, 0.1667, 0.4304], ["Ga", 0.3333, 0.5, 0.4304], ["Ga", 0.5, 0.8333, 0.4304], ["Ga", 0.5, 0.3333, 0.4304], ["Ga", 0.6667, 0.6667, 0.4304], ["Ga", 0.8333, 1.0, 0.4304], ["Ga", 0.6667, 0.1667, 0.4304], ["Ga", 0.8333, 0.5, 0.4304], ["Ga", 0.0, 0.8333, 0.4304], ["Ga", 1.0, 0.3333, 0.4304], ["N", 0.0, 0.5, 0.4168], ["N", 0.1667, 0.8333, 0.4168], ["N", 0.0, 0.0, 0.4168], ["N", 0.1667, 0.3333, 0.4168], ["N", 0.3333, 0.6667, 0.4168], ["N", 0.3333, 0.1667, 0.4168], ["N", 0.5, 0.5, 0.4168], ["N", 0.6667, 0.8333, 0.4168], ["N", 0.5, 0.0, 0.4168], ["N", 0.6667, 0.3333, 0.4168], ["N", 0.8333, 0.6667, 0.4168], ["N", 0.8333, 0.1667, 0.4168], ["Ga", 0.0, 0.5, 0.3753], ["Ga", 0.1667, 0.8333, 0.3753], ["Ga", 0.0, 0.0, 0.3753], ["Ga", 0.1667, 0.3333, 0.3753], ["Ga", 0.3333, 0.6667, 0.3753], ["Ga", 0.3333, 0.1667, 0.3753], ["Ga", 0.5, 0.5, 0.3753], ["Ga", 0.6667, 0.8333, 0.3753], ["Ga", 0.5, 0.0, 0.3753], ["Ga", 0.6667, 0.3333, 0.3753], ["Ga", 0.8333, 0.6667, 0.3753], ["Ga", 0.8333, 0.1667, 0.3753], ["N", 0.1667, 0.6667, 0.3617], ["N", 0.3333, 1.0, 0.3617], ["N", 0.1667, 0.1667, 0.3617], ["N", 0.3333, 0.5, 0.3617], ["N", 0.5, 0.8333, 0.3617], ["N", 0.5, 0.3333, 0.3617], ["N", 0.6667, 0.6667, 0.3617], ["N", 0.8333, 1.0, 0.3617], ["N", 0.6667, 0.1667, 0.3617], ["N", 0.8333, 0.5, 0.3617], ["N", 0.0, 0.8333, 0.3617], ["N", 1.0, 0.3333, 0.3617], ["H", 0.3333, 1.0, 0.34], ["H", 0.1667, 0.1667, 0.34], ["H", 0.3333, 0.5, 0.34], ["H", 0.5, 0.8333, 0.34], ["H", 0.6667, 0.6667, 0.34], ["H", 0.6667, 0.1667, 0.34], ["H", 0.8333, 0.5, 0.34], ["H", 0.0, 0.8333, 0.34], ["H", 1.0, 0.3333, 0.34], ["Ga", 0.9981, 0.4956, 0.0006], ["Ga", 0.1612, 0.8266, 0.9994], ["Ga", 0.9982, 0.9959, 0.0011], ["Ga", 0.1669, 0.3323, 0.0021], ["Ga", 0.3321, 0.6648, 0.999], ["Ga", 0.3279, 0.1636, 0.001], ["Ga", 0.501, 0.4987, 1.0], ["Ga", 0.6679, 0.8332, 0.0002], ["Ga", 0.4959, 0.9953, 0.9995], ["Ga", 0.6633, 0.3273, 0.003], ["Ga", 0.8345, 0.6659, 0.9984], ["Ga", 0.8281, 0.1616, 0.9998], ["N", 0.1649, 0.663, 0.014], ["N", 0.3279, 0.9955, 0.0127], ["N", 0.1636, 0.1638, 0.0146], ["N", 0.3356, 0.5006, 0.0136], ["N", 0.4992, 0.8307, 0.013], ["N", 0.4962, 0.3297, 0.0145], ["N", 0.6683, 0.6647, 0.0131], ["N", 0.8335, 0.9994, 0.0142], ["N", 0.6614, 0.1601, 0.0148], ["N", 0.8311, 0.4982, 0.013], ["N", 0.9983, 0.8291, 0.0139], ["N", 0.9962, 0.329, 0.0136], ["Ga", 0.1669, 0.6665, 0.055], ["Ga", 0.3326, 0.9991, 0.0547], ["Ga", 0.1663, 0.1661, 0.0557], ["Ga", 0.3343, 0.5009, 0.055], ["Ga", 0.4999, 0.8329, 0.0546], ["Ga", 0.4991, 0.3331, 0.0556], ["Ga", 0.6674, 0.6665, 0.0547], ["Ga", 0.8334, 0.0002, 0.0552], ["Ga", 0.666, 0.1651, 0.0556], ["Ga", 0.8336, 0.5008, 0.055], ["Ga", 1.0, 0.8325, 0.0551], ["Ga", 0.9989, 0.3325, 0.0551], ["N", 0.0, 0.5, 0.0688], ["N", 0.1667, 0.8333, 0.0688], ["N", 0.0, 0.0, 0.0688], ["N", 0.1667, 0.3333, 0.0688], ["N", 0.3333, 0.6667, 0.0688], ["N", 0.3333, 0.1667, 0.0688], ["N", 0.5, 0.5, 0.0688], ["N", 0.6667, 0.8333, 0.0688], ["N", 0.5, 0.0, 0.0688], ["N", 0.6667, 0.3333, 0.0688], ["N", 0.8333, 0.6667, 0.0688], ["N", 0.8333, 0.1667, 0.0688], ["Ga", 0.0, 0.5, 0.1103], ["Ga", 0.1667, 0.8333, 0.1103], ["Ga", 0.0, 0.0, 0.1103], ["Ga", 0.1667, 0.3333, 0.1103], ["Ga", 0.3333, 0.6667, 0.1103], ["Ga", 0.3333, 0.1667, 0.1103], ["Ga", 0.5, 0.5, 0.1103], ["Ga", 0.6667, 0.8333, 0.1103], ["Ga", 0.5, 0.0, 0.1103], ["Ga", 0.6667, 0.3333, 0.1103], ["Ga", 0.8333, 0.6667, 0.1103], ["Ga", 0.8333, 0.1667, 0.1103], ["N", 0.1667, 0.6667, 0.1239], ["N", 0.3333, 1.0, 0.1239], ["N", 0.1667, 0.1667, 0.1239], ["N", 0.3333, 0.5, 0.1239], ["N", 0.5, 0.8333, 0.1239], ["N", 0.5, 0.3333, 0.1239], ["N", 0.6667, 0.6667, 0.1239], ["N", 0.8333, 1.0, 0.1239], ["N", 0.6667, 0.1667, 0.1239], ["N", 0.8333, 0.5, 0.1239], ["N", 0.0, 0.8333, 0.1239], ["N", 1.0, 0.3333, 0.1239], ["Ga", 0.1667, 0.6667, 0.1655], ["Ga", 0.3333, 1.0, 0.1655], ["Ga", 0.1667, 0.1667, 0.1655], ["Ga", 0.3333, 0.5, 0.1655], ["Ga", 0.5, 0.8333, 0.1655], ["Ga", 0.5, 0.3333, 0.1655], ["Ga", 0.6667, 0.6667, 0.1655], ["Ga", 0.8333, 1.0, 0.1655], ["Ga", 0.6667, 0.1667, 0.1655], ["Ga", 0.8333, 0.5, 0.1655], ["Ga", 0.0, 0.8333, 0.1655], ["Ga", 1.0, 0.3333, 0.1655], ["N", 0.0, 0.5, 0.1791], ["N", 0.1667, 0.8333, 0.1791], ["N", 0.0, 0.0, 0.1791], ["N", 0.1667, 0.3333, 0.1791], ["N", 0.3333, 0.6667, 0.1791], ["N", 0.3333, 0.1667, 0.1791], ["N", 0.5, 0.5, 0.1791], ["N", 0.6667, 0.8333, 0.1791], ["N", 0.5, 0.0, 0.1791], ["N", 0.6667, 0.3333, 0.1791], ["N", 0.8333, 0.6667, 0.1791], ["N", 0.8333, 0.1667, 0.1791], ["Ga", 0.0, 0.5, 0.2207], ["Ga", 0.1667, 0.8333, 0.2207], ["Ga", 0.0, 0.0, 0.2207], ["Ga", 0.1667, 0.3333, 0.2207], ["Ga", 0.3333, 0.6667, 0.2207], ["Ga", 0.3333, 0.1667, 0.2207], ["Ga", 0.5, 0.5, 0.2207], ["Ga", 0.6667, 0.8333, 0.2207], ["Ga", 0.5, 0.0, 0.2207], ["Ga", 0.6667, 0.3333, 0.2207], ["Ga", 0.8333, 0.6667, 0.2207], ["Ga", 0.8333, 0.1667, 0.2207], ["N", 0.1667, 0.6667, 0.2342], ["N", 0.3333, 1.0, 0.2342], ["N", 0.1667, 0.1667, 0.2342], ["N", 0.3333, 0.5, 0.2342], ["N", 0.5, 0.8333, 0.2342], ["N", 0.5, 0.3333, 0.2342], ["N", 0.6667, 0.6667, 0.2342], ["N", 0.8333, 1.0, 0.2342], ["N", 0.6667, 0.1667, 0.2342], ["N", 0.8333, 0.5, 0.2342], ["N", 0.0, 0.8333, 0.2342], ["N", 1.0, 0.3333, 0.2342], ["H", 0.3333, 1.0, 0.2559], ["H", 0.1667, 0.1667, 0.2559], ["H", 0.3333, 0.5, 0.2559], ["H", 0.5, 0.8333, 0.2559], ["H", 0.6667, 0.6667, 0.2559], ["H", 0.6667, 0.1667, 0.2559], ["H", 0.8333, 0.5, 0.2559], ["H", 0.0, 0.8333, 0.2559], ["H", 1.0, 0.3333, 0.2559], ["Hf", 0.1892, 0.2893, 0.7198], ["Hf", 0.499, 0.714, 0.8269], ["O", 0.6973, 0.7653, 0.8149], ["O", 0.8357, 0.2485, 0.677], ["O", 0.8383, 0.5194, 0.6818], ["O", 0.0112, 0.9924, 0.9621], ["O", 0.3154, 0.66, 0.9602], ["O", 0.4407, 0.8645, 0.692], ["O", 0.1716, 0.336, 0.9631], ["O", 0.5646, 0.4097, 0.7642], ["O", 0.3256, 0.1914, 0.9612], ["Hf", 0.3219, 0.8442, 0.9311], ["O", 0.4933, 0.036, 0.9074], ["Hf", 0.6069, 0.2215, 0.8401], ["O", 0.1589, 0.6715, 0.7526], ["O", 0.4778, 0.9893, 0.96], ["Hf", 0.1838, 0.4921, 0.9358], ["O", 0.8209, 0.1421, 0.6307], ["O", 0.9481, 0.4703, 0.7796], ["O", 0.2416, 0.1878, 0.9052], ["O", 0.9586, 0.4403, 0.7219], ["O", 0.5234, 0.2776, 0.9163], ["Ge", 0.0571, 0.4819, 0.752], ["O", 0.9693, 0.1125, 0.8011], ["O", 0.5235, 0.4872, 0.9609], ["Hf", 0.1672, 0.0271, 0.6594], ["O", 0.4194, 0.2079, 0.8539], ["Ge", 0.0037, 0.6404, 0.942], ["O", 0.1718, 0.42, 0.7491], ["O", 0.6976, 0.8362, 0.9623], ["O", 0.8993, 0.1578, 0.8637], ["Hf", 0.775, 0.3448, 0.705], ["Hf", 0.4882, 0.555, 0.7596], ["O", 0.8162, 0.6164, 0.6334], ["O", 0.1184, 0.1357, 0.7471], ["Hf", 0.9397, 0.2362, 0.8258], ["O", 0.5881, 0.1396, 0.6919], ["O", 0.0175, 0.4728, 0.8705], ["Ge", 0.5122, 0.3185, 0.7319], ["Hf", 0.4972, 0.6396, 0.8919], ["O", 0.5556, 0.0364, 0.8551], ["O", 0.8172, 0.2811, 0.9092], ["O", 0.1142, 0.4134, 0.8234], ["O", 0.1602, 0.6759, 0.6804], ["O", 0.0478, 0.283, 0.9168], ["O", 0.8753, 0.6899, 0.9581], ["Ge", 0.866, 0.4371, 0.8897], ["O", 0.5961, 0.3807, 0.6989], ["O", 0.6301, 0.2983, 0.9639], ["O", 0.0832, 0.3365, 0.6898], ["O", 0.4781, 0.5325, 0.8552], ["Hf", 0.4264, 0.3721, 0.8279], ["O", 0.4982, 0.9828, 0.6334], ["Ge", 0.4287, 0.0267, 0.7094], ["O", 0.4425, 0.6921, 0.7461], ["Hf", 0.9871, 0.6614, 0.6584], ["Hf", 0.3219, 0.7102, 0.7204], ["O", 0.1361, 0.3415, 0.6356], ["O", 0.1473, 0.6457, 0.9194], ["O", 0.2929, 0.9735, 0.6833], ["Hf", 0.1778, 0.5039, 0.6626], ["O", 0.7091, 0.023, 0.9085], ["O", 0.9657, 0.8508, 0.7861], ["O", 0.789, 0.1497, 0.962], ["Hf", 0.7214, 0.3742, 0.7842], ["O", 0.1509, 0.7991, 0.9598], ["O", 0.3958, 0.3959, 0.7279], ["O", 0.6779, 0.7013, 0.9097], ["O", 0.6862, 0.677, 0.6806], ["O", 0.2351, 0.926, 0.9064], ["O", 0.7433, 0.8295, 0.6309], ["O", 0.1465, 0.1542, 0.6854], ["O", 0.3224, 0.6693, 0.6355], ["O", 0.7282, 0.3723, 0.8663], ["O", 0.2152, 0.9182, 0.787], ["O", 0.9378, 0.0215, 0.9137], ["Hf", 0.1221, 0.1638, 0.9373], ["O", 0.971, 0.8369, 0.669], ["Hf", 0.8228, 0.8309, 0.9363], ["O", 0.3177, 0.1395, 0.6337], ["O", 0.7859, 0.2743, 0.815], ["Ge", 0.5623, 0.9412, 0.8845], ["Ge", 0.8906, 0.1509, 0.9007], ["O", 0.8827, 0.57, 0.9123], ["Hf", 0.3327, 0.8362, 0.6564], ["O", 0.0249, 0.0509, 0.6344], ["Ge", 0.7826, 0.7317, 0.7887], ["Hf", 0.4119, 0.9618, 0.7826], ["Hf", 0.9737, 0.1725, 0.6622], ["Ge", 0.494, 0.3274, 0.9495], ["O", 0.9968, 0.4962, 0.9611], ["O", 0.6056, 0.3899, 0.8173], ["O", 0.4364, 0.5328, 0.8003], ["Hf", 0.6481, 0.5029, 0.6618], ["O", 0.0994, 0.6688, 0.8239], ["O", 0.6834, 0.2938, 0.7438], ["O", 0.8285, 0.5962, 0.7903], ["O", 0.6598, 0.3155, 0.636], ["O", 0.4072, 0.923, 0.7402], ["O", 0.3163, 0.5687, 0.6939], ["Ge", 0.1431, 0.5593, 0.8438], ["Hf", 0.6509, 0.1546, 0.9376], ["O", 0.3905, 0.1418, 0.73], ["O", 0.1656, 0.8358, 0.6348], ["Hf", 0.3635, 0.12, 0.8936], ["O", 0.5911, 0.8186, 0.8636], ["O", 0.2695, 0.2232, 0.8056], ["Hf", 0.0508, 0.7092, 0.7877], ["O", 0.3303, 0.501, 0.9121], ["O", 0.8362, 0.9919, 0.6807], ["O", 0.0236, 0.5233, 0.6356], ["O", 0.5398, 0.1509, 0.7958], ["O", 0.4516, 0.8311, 0.8021], ["Ge", 0.8045, 0.8361, 0.6654], ["O", 0.441, 0.7892, 0.9053], ["Hf", 0.6673, 0.1546, 0.6513], ["O", 0.3182, 0.6507, 0.8514], ["O", 0.5073, 0.48, 0.6348], ["O", 0.6879, 0.6949, 0.7575], ["Hf", 0.1102, 0.0717, 0.7856]]}, "structure_after_r2scan": {"lattice_angstrom": [[9.567, 5.524, 0.0], [-9.567, 5.524, 0.0], [0.0, 0.0, 47.082]], "sites_fractional": [["Ga", 0.0019, 0.5014, 0.5965], ["Ga", 0.1663, 0.8357, 0.5944], ["Ga", 0.0003, 0.0072, 0.5963], ["Ga", 0.1648, 0.3338, 0.597], ["Ga", 0.3349, 0.6671, 0.5958], ["Ga", 0.334, 0.1682, 0.5961], ["Ga", 0.499, 0.4983, 0.5969], ["Ga", 0.6758, 0.8336, 0.5965], ["Ga", 0.4991, 0.9976, 0.5931], ["Ga", 0.6664, 0.3366, 0.5958], ["Ga", 0.8286, 0.6642, 0.5951], ["Ga", 0.835, 0.1659, 0.5922], ["N", 0.1686, 0.6691, 0.5822], ["N", 0.3334, 0.9998, 0.5815], ["N", 0.1687, 0.1712, 0.5821], ["N", 0.3326, 0.4999, 0.5833], ["N", 0.5051, 0.8319, 0.583], ["N", 0.5002, 0.3329, 0.5821], ["N", 0.6641, 0.6635, 0.5817], ["N", 0.8351, 0.0001, 0.5806], ["N", 0.6654, 0.1679, 0.5821], ["N", 0.8351, 0.4993, 0.5821], ["N", 0.9978, 0.8357, 0.5834], ["N", 0.0009, 0.3364, 0.5818], ["Ga", 0.1668, 0.6667, 0.5408], ["Ga", 0.333, 0.0005, 0.5403], ["Ga", 0.167, 0.1677, 0.541], ["Ga", 0.3333, 0.4994, 0.5414], ["Ga", 0.5011, 0.8324, 0.541], ["Ga", 0.4999, 0.3334, 0.541], ["Ga", 0.6659, 0.6658, 0.5408], ["Ga", 0.8337, 0.9992, 0.54], ["Ga", 0.6664, 0.1676, 0.5404], ["Ga", 0.8338, 0.4996, 0.5409], ["Ga", 0.9993, 0.8339, 0.5412], ["Ga", 0.0012, 0.3347, 0.5406], ["N", 0.0, 0.5, 0.5272], ["N", 0.1667, 0.8333, 0.5272], ["N", 0.0, 0.0, 0.5272], ["N", 0.1667, 0.3333, 0.5272], ["N", 0.3333, 0.6667, 0.5272], ["N", 0.3333, 0.1667, 0.5272], ["N", 0.5, 0.5, 0.5272], ["N", 0.6667, 0.8333, 0.5272], ["N", 0.5, 0.0, 0.5272], ["N", 0.6667, 0.3333, 0.5272], ["N", 0.8333, 0.6667, 0.5272], ["N", 0.8333, 0.1667, 0.5272], ["Ga", 0.0, 0.5, 0.4856], ["Ga", 0.1667, 0.8333, 0.4856], ["Ga", 0.0, 0.0, 0.4856], ["Ga", 0.1667, 0.3333, 0.4856], ["Ga", 0.3333, 0.6667, 0.4856], ["Ga", 0.3333, 0.1667, 0.4856], ["Ga", 0.5, 0.5, 0.4856], ["Ga", 0.6667, 0.8333, 0.4856], ["Ga", 0.5, 0.0, 0.4856], ["Ga", 0.6667, 0.3333, 0.4856], ["Ga", 0.8333, 0.6667, 0.4856], ["Ga", 0.8333, 0.1667, 0.4856], ["N", 0.1667, 0.6667, 0.472], ["N", 0.3333, 1.0, 0.472], ["N", 0.1667, 0.1667, 0.472], ["N", 0.3333, 0.5, 0.472], ["N", 0.5, 0.8333, 0.472], ["N", 0.5, 0.3333, 0.472], ["N", 0.6667, 0.6667, 0.472], ["N", 0.8333, 1.0, 0.472], ["N", 0.6667, 0.1667, 0.472], ["N", 0.8333, 0.5, 0.472], ["N", 0.0, 0.8333, 0.472], ["N", 1.0, 0.3333, 0.472], ["Ga", 0.1667, 0.6667, 0.4304], ["Ga", 0.3333, 1.0, 0.4304], ["Ga", 0.1667, 0.1667, 0.4304], ["Ga", 0.3333, 0.5, 0.4304], ["Ga", 0.5, 0.8333, 0.4304], ["Ga", 0.5, 0.3333, 0.4304], ["Ga", 0.6667, 0.6667, 0.4304], ["Ga", 0.8333, 1.0, 0.4304], ["Ga", 0.6667, 0.1667, 0.4304], ["Ga", 0.8333, 0.5, 0.4304], ["Ga", 0.0, 0.8333, 0.4304], ["Ga", 1.0, 0.3333, 0.4304], ["N", 0.0, 0.5, 0.4168], ["N", 0.1667, 0.8333, 0.4168], ["N", 0.0, 0.0, 0.4168], ["N", 0.1667, 0.3333, 0.4168], ["N", 0.3333, 0.6667, 0.4168], ["N", 0.3333, 0.1667, 0.4168], ["N", 0.5, 0.5, 0.4168], ["N", 0.6667, 0.8333, 0.4168], ["N", 0.5, 0.0, 0.4168], ["N", 0.6667, 0.3333, 0.4168], ["N", 0.8333, 0.6667, 0.4168], ["N", 0.8333, 0.1667, 0.4168], ["Ga", 0.0, 0.5, 0.3753], ["Ga", 0.1667, 0.8333, 0.3753], ["Ga", 0.0, 0.0, 0.3753], ["Ga", 0.1667, 0.3333, 0.3753], ["Ga", 0.3333, 0.6667, 0.3753], ["Ga", 0.3333, 0.1667, 0.3753], ["Ga", 0.5, 0.5, 0.3753], ["Ga", 0.6667, 0.8333, 0.3753], ["Ga", 0.5, 0.0, 0.3753], ["Ga", 0.6667, 0.3333, 0.3753], ["Ga", 0.8333, 0.6667, 0.3753], ["Ga", 0.8333, 0.1667, 0.3753], ["N", 0.1667, 0.6667, 0.3617], ["N", 0.3333, 1.0, 0.3617], ["N", 0.1667, 0.1667, 0.3617], ["N", 0.3333, 0.5, 0.3617], ["N", 0.5, 0.8333, 0.3617], ["N", 0.5, 0.3333, 0.3617], ["N", 0.6667, 0.6667, 0.3617], ["N", 0.8333, 1.0, 0.3617], ["N", 0.6667, 0.1667, 0.3617], ["N", 0.8333, 0.5, 0.3617], ["N", 0.0, 0.8333, 0.3617], ["N", 1.0, 0.3333, 0.3617], ["H", 0.3333, 1.0, 0.34], ["H", 0.1667, 0.1667, 0.34], ["H", 0.3333, 0.5, 0.34], ["H", 0.5, 0.8333, 0.34], ["H", 0.6667, 0.6667, 0.34], ["H", 0.6667, 0.1667, 0.34], ["H", 0.8333, 0.5, 0.34], ["H", 0.0, 0.8333, 0.34], ["H", 1.0, 0.3333, 0.34], ["Ga", 0.9998, 0.4987, 0.0006], ["Ga", 0.1632, 0.8297, 0.9996], ["Ga", 0.0002, 0.9993, 0.001], ["Ga", 0.1683, 0.3353, 0.002], ["Ga", 0.3335, 0.6678, 0.9992], ["Ga", 0.3296, 0.1666, 0.0012], ["Ga", 0.5025, 0.5014, 0.0001], ["Ga", 0.6697, 0.8358, 0.0001], ["Ga", 0.4977, 0.9985, 0.9996], ["Ga", 0.6651, 0.3303, 0.0033], ["Ga", 0.8363, 0.669, 0.9984], ["Ga", 0.8296, 0.1645, 0.9997], ["N", 0.1664, 0.6658, 0.0141], ["N", 0.3296, 0.9984, 0.0128], ["N", 0.1653, 0.1671, 0.0146], ["N", 0.337, 0.5032, 0.0136], ["N", 0.501, 0.8336, 0.013], ["N", 0.4977, 0.3325, 0.0147], ["N", 0.67, 0.6672, 0.0131], ["N", 0.8353, 0.0022, 0.0141], ["N", 0.663, 0.1629, 0.0148], ["N", 0.8328, 0.5012, 0.0131], ["N", 1.0, 0.8322, 0.0139], ["N", 0.9978, 0.3319, 0.0136], ["Ga", 0.167, 0.6668, 0.055], ["Ga", 0.3328, 0.9995, 0.0547], ["Ga", 0.1663, 0.1665, 0.0556], ["Ga", 0.3344, 0.5012, 0.055], ["Ga", 0.5002, 0.8333, 0.0546], ["Ga", 0.4992, 0.3334, 0.0556], ["Ga", 0.6677, 0.6668, 0.0547], ["Ga", 0.8337, 0.0006, 0.0551], ["Ga", 0.6661, 0.1653, 0.0556], ["Ga", 0.8339, 0.5013, 0.055], ["Ga", 0.0, 0.8329, 0.055], ["Ga", 0.9991, 0.3328, 0.055], ["N", 0.0, 0.5, 0.0688], ["N", 0.1667, 0.8333, 0.0688], ["N", 0.0, 0.0, 0.0688], ["N", 0.1667, 0.3333, 0.0688], ["N", 0.3333, 0.6667, 0.0688], ["N", 0.3333, 0.1667, 0.0688], ["N", 0.5, 0.5, 0.0688], ["N", 0.6667, 0.8333, 0.0688], ["N", 0.5, 0.0, 0.0688], ["N", 0.6667, 0.3333, 0.0688], ["N", 0.8333, 0.6667, 0.0688], ["N", 0.8333, 0.1667, 0.0688], ["Ga", 0.0, 0.5, 0.1103], ["Ga", 0.1667, 0.8333, 0.1103], ["Ga", 0.0, 0.0, 0.1103], ["Ga", 0.1667, 0.3333, 0.1103], ["Ga", 0.3333, 0.6667, 0.1103], ["Ga", 0.3333, 0.1667, 0.1103], ["Ga", 0.5, 0.5, 0.1103], ["Ga", 0.6667, 0.8333, 0.1103], ["Ga", 0.5, 0.0, 0.1103], ["Ga", 0.6667, 0.3333, 0.1103], ["Ga", 0.8333, 0.6667, 0.1103], ["Ga", 0.8333, 0.1667, 0.1103], ["N", 0.1667, 0.6667, 0.1239], ["N", 0.3333, 1.0, 0.1239], ["N", 0.1667, 0.1667, 0.1239], ["N", 0.3333, 0.5, 0.1239], ["N", 0.5, 0.8333, 0.1239], ["N", 0.5, 0.3333, 0.1239], ["N", 0.6667, 0.6667, 0.1239], ["N", 0.8333, 1.0, 0.1239], ["N", 0.6667, 0.1667, 0.1239], ["N", 0.8333, 0.5, 0.1239], ["N", 0.0, 0.8333, 0.1239], ["N", 1.0, 0.3333, 0.1239], ["Ga", 0.1667, 0.6667, 0.1655], ["Ga", 0.3333, 1.0, 0.1655], ["Ga", 0.1667, 0.1667, 0.1655], ["Ga", 0.3333, 0.5, 0.1655], ["Ga", 0.5, 0.8333, 0.1655], ["Ga", 0.5, 0.3333, 0.1655], ["Ga", 0.6667, 0.6667, 0.1655], ["Ga", 0.8333, 1.0, 0.1655], ["Ga", 0.6667, 0.1667, 0.1655], ["Ga", 0.8333, 0.5, 0.1655], ["Ga", 0.0, 0.8333, 0.1655], ["Ga", 1.0, 0.3333, 0.1655], ["N", 0.0, 0.5, 0.1791], ["N", 0.1667, 0.8333, 0.1791], ["N", 0.0, 0.0, 0.1791], ["N", 0.1667, 0.3333, 0.1791], ["N", 0.3333, 0.6667, 0.1791], ["N", 0.3333, 0.1667, 0.1791], ["N", 0.5, 0.5, 0.1791], ["N", 0.6667, 0.8333, 0.1791], ["N", 0.5, 0.0, 0.1791], ["N", 0.6667, 0.3333, 0.1791], ["N", 0.8333, 0.6667, 0.1791], ["N", 0.8333, 0.1667, 0.1791], ["Ga", 0.0, 0.5, 0.2207], ["Ga", 0.1667, 0.8333, 0.2207], ["Ga", 0.0, 0.0, 0.2207], ["Ga", 0.1667, 0.3333, 0.2207], ["Ga", 0.3333, 0.6667, 0.2207], ["Ga", 0.3333, 0.1667, 0.2207], ["Ga", 0.5, 0.5, 0.2207], ["Ga", 0.6667, 0.8333, 0.2207], ["Ga", 0.5, 0.0, 0.2207], ["Ga", 0.6667, 0.3333, 0.2207], ["Ga", 0.8333, 0.6667, 0.2207], ["Ga", 0.8333, 0.1667, 0.2207], ["N", 0.1667, 0.6667, 0.2342], ["N", 0.3333, 1.0, 0.2342], ["N", 0.1667, 0.1667, 0.2342], ["N", 0.3333, 0.5, 0.2342], ["N", 0.5, 0.8333, 0.2342], ["N", 0.5, 0.3333, 0.2342], ["N", 0.6667, 0.6667, 0.2342], ["N", 0.8333, 1.0, 0.2342], ["N", 0.6667, 0.1667, 0.2342], ["N", 0.8333, 0.5, 0.2342], ["N", 0.0, 0.8333, 0.2342], ["N", 1.0, 0.3333, 0.2342], ["H", 0.3333, 1.0, 0.2559], ["H", 0.1667, 0.1667, 0.2559], ["H", 0.3333, 0.5, 0.2559], ["H", 0.5, 0.8333, 0.2559], ["H", 0.6667, 0.6667, 0.2559], ["H", 0.6667, 0.1667, 0.2559], ["H", 0.8333, 0.5, 0.2559], ["H", 0.0, 0.8333, 0.2559], ["H", 1.0, 0.3333, 0.2559], ["Hf", 0.1954, 0.3049, 0.7193], ["Hf", 0.4995, 0.7245, 0.8263], ["O", 0.7008, 0.7802, 0.8151], ["O", 0.8347, 0.2518, 0.6776], ["O", 0.8417, 0.5265, 0.6817], ["O", 0.0155, 0.0005, 0.9621], ["O", 0.3188, 0.6652, 0.9605], ["O", 0.443, 0.8705, 0.6916], ["O", 0.1736, 0.3421, 0.963], ["O", 0.5676, 0.4217, 0.7647], ["O", 0.3278, 0.1961, 0.9615], ["Hf", 0.3261, 0.8514, 0.931], ["O", 0.4949, 0.041, 0.9078], ["Hf", 0.6097, 0.2312, 0.8395], ["O", 0.1618, 0.6834, 0.7523], ["O", 0.481, 0.9951, 0.9602], ["Hf", 0.1902, 0.4994, 0.9353], ["O", 0.8227, 0.1499, 0.6309], ["O", 0.9516, 0.4862, 0.7796], ["O", 0.2494, 0.1956, 0.9056], ["O", 0.9598, 0.4508, 0.7222], ["O", 0.526, 0.2801, 0.9166], ["Ge", 0.0597, 0.4939, 0.7522], ["O", 0.9767, 0.1251, 0.8008], ["O", 0.525, 0.4903, 0.9612], ["Hf", 0.168, 0.0353, 0.6597], ["O", 0.4248, 0.2212, 0.8538], ["Ge", 0.008, 0.6466, 0.9419], ["O", 0.1711, 0.4283, 0.7493], ["O", 0.7035, 0.8406, 0.9625], ["O", 0.9054, 0.1714, 0.8632], ["Hf", 0.7778, 0.3533, 0.7049], ["Hf", 0.4928, 0.5674, 0.7592], ["O", 0.8204, 0.6258, 0.6335], ["O", 0.1269, 0.1524, 0.7468], ["Hf", 0.9435, 0.2475, 0.8251], ["O", 0.5888, 0.1468, 0.6917], ["O", 0.0217, 0.4851, 0.8701], ["Ge", 0.5179, 0.3302, 0.7322], ["Hf", 0.5047, 0.6495, 0.8918], ["O", 0.5558, 0.0478, 0.8557], ["O", 0.8234, 0.2913, 0.9094], ["O", 0.115, 0.4269, 0.8224], ["O", 0.1638, 0.6826, 0.6804], ["O", 0.0548, 0.293, 0.9162], ["O", 0.8793, 0.6966, 0.9583], ["Ge", 0.8698, 0.446, 0.8893], ["O", 0.5988, 0.3895, 0.6987], ["O", 0.632, 0.3022, 0.9643], ["O", 0.0811, 0.344, 0.6897], ["O", 0.4805, 0.5432, 0.855], ["Hf", 0.4315, 0.3839, 0.8277], ["O", 0.4995, 0.9909, 0.6334], ["Ge", 0.4298, 0.0369, 0.7093], ["O", 0.4401, 0.7008, 0.7466], ["Hf", 0.9906, 0.669, 0.6587], ["Hf", 0.323, 0.7187, 0.7202], ["O", 0.1388, 0.3474, 0.6357], ["O", 0.152, 0.6524, 0.9195], ["O", 0.2923, 0.9789, 0.6837], ["Hf", 0.1807, 0.5103, 0.6626], ["O", 0.7133, 0.033, 0.9078], ["O", 0.9695, 0.865, 0.786], ["O", 0.7913, 0.1561, 0.9621], ["Hf", 0.7261, 0.3889, 0.7842], ["O", 0.1549, 0.8041, 0.9601], ["O", 0.4014, 0.4072, 0.7279], ["O", 0.6857, 0.7122, 0.9093], ["O", 0.6903, 0.6829, 0.6814], ["O", 0.2374, 0.9335, 0.9069], ["O", 0.7335, 0.8352, 0.6326], ["O", 0.1511, 0.1654, 0.6853], ["O", 0.3256, 0.6766, 0.6357], ["O", 0.7299, 0.3791, 0.8665], ["O", 0.2189, 0.9319, 0.7869], ["O", 0.9418, 0.0319, 0.9136], ["Hf", 0.1261, 0.1714, 0.9369], ["O", 0.973, 0.8435, 0.6693], ["Hf", 0.8294, 0.8393, 0.9362], ["O", 0.3196, 0.1458, 0.634], ["O", 0.789, 0.2848, 0.8145], ["Ge", 0.5649, 0.9494, 0.8843], ["Ge", 0.8954, 0.162, 0.9002], ["O", 0.8868, 0.5778, 0.9123], ["Hf", 0.336, 0.8439, 0.6563], ["O", 0.0238, 0.0543, 0.6345], ["Ge", 0.7865, 0.7475, 0.7888], ["Hf", 0.4147, 0.9744, 0.782], ["Hf", 0.9738, 0.1788, 0.6626], ["Ge", 0.4961, 0.3309, 0.9495], ["O", 0.0, 0.5025, 0.9612], ["O", 0.6117, 0.4027, 0.8175], ["O", 0.442, 0.5453, 0.7999], ["Hf", 0.6513, 0.5105, 0.6617], ["O", 0.1001, 0.6832, 0.8236], ["O", 0.6854, 0.3073, 0.7437], ["O", 0.8306, 0.6105, 0.7903], ["O", 0.6632, 0.3232, 0.6361], ["O", 0.4092, 0.9322, 0.7398], ["O", 0.3148, 0.5697, 0.6948], ["Ge", 0.1438, 0.5729, 0.8428], ["Hf", 0.6541, 0.1612, 0.9374], ["O", 0.3957, 0.1529, 0.7304], ["O", 0.1676, 0.8425, 0.6349], ["Hf", 0.3675, 0.1255, 0.8929], ["O", 0.5923, 0.8276, 0.8632], ["O", 0.2742, 0.234, 0.8058], ["Hf", 0.0524, 0.7229, 0.7872], ["O", 0.34, 0.5106, 0.9126], ["O", 0.8413, 0.9988, 0.6816], ["O", 0.0253, 0.529, 0.6357], ["O", 0.5418, 0.1617, 0.7957], ["O", 0.4543, 0.8447, 0.8019], ["Ge", 0.8057, 0.8425, 0.6659], ["O", 0.4456, 0.7963, 0.9054], ["Hf", 0.6688, 0.1616, 0.6513], ["O", 0.3189, 0.6634, 0.8505], ["O", 0.5085, 0.4861, 0.635], ["O", 0.6909, 0.7101, 0.7576], ["Hf", 0.1173, 0.0848, 0.785]]}, "definitions": "The barrier for holes is the channel's valence edge less the insulator's, and that for electrons is the insulator's conduction edge less the channel's. By our own rule, the glass's valence edge passes over one filled level for every 20 anions, which in oxides usually puts it 0.2 to 0.7 eV under the highest, and with nitrogen can put it further. Its conduction edge passes over up to as many empty levels that are spread over fewer than ten atoms.", "run_times": ["r²SCAN and HSE06 on the channel's crystal (4 atoms): 11 s on 16 vCPUs (Intel Xeon).", "melt, quench and vibrations of the glass with PET-MAD, 6 runs (102 atoms): 838 to 933 s each on 4 vCPUs (Intel Xeon).", "r²SCAN relaxation of the glass in the DFT code, 6 runs (102 atoms): 213 to 309 s each on 16 vCPUs (AMD EPYC).", "levels of the glass in the DFT code, once with HSE06 and twice with dielectric-dependent PBE0, 6 runs (102 atoms): 456 to 827 s each on 16 vCPUs (AMD EPYC, Intel Xeon).", "melt and quench of the insulator on the channel with PET-MAD, 10 runs (288 atoms): 649 to 4,787 s each on 16 vCPUs (AMD EPYC, Intel Xeon).", "r²SCAN relaxation of the stack in the DFT code, 10 runs (378 atoms): 371 to 829 s each on 16 vCPUs (AMD EPYC, Intel Xeon)."]}